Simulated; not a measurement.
{"formula": "Pt6CuAl5", "space_group": "Immm", "property": "plasma frequency and Fermi velocity", "method": {"name": "r²SCAN", "program": "The DFT code and BoltzTraP2 26.3.1", "known_error": "In our tests on 28 metals, its plasma frequencies missed the measured ones by 13% in the median and were mostly too high, most of all in the magnets Fe and FeSn, at 1.7 and 2.6 times the measured."}, "notes": ["BoltzTraP2 interpolated the bands from 1513 irreducible k-points. The sums over the Fermi surface are at 300 K, without spin–orbit coupling. The plasma frequency is Drude's, unscreened. All electrons are taken to have one mean free path λ, which isn't calculated. Correlations that make electrons heavier are left out."], "structure": {"cell": {"a": 4.023, "b": 7.077, "c": 11.948}, "sites": [["Pt", "4g", 0, 0.2627, 0], ["Pt", "8l", 0, 0.2285, 0.331], ["Cu", "2b", 0, 0.5, 0.5], ["Al", "2c", 0.5, 0.5, 0], ["Al", "4i", 0, 0, 0.1522], ["Al", "4j", 0.5, 0, 0.3243]], "relaxed_in": "r²SCAN", "starting_structure": "a calculated one from the Alexandria database"}, "values": {"plasma_frequency_eV": 5.43, "rms_fermi_velocity_1e5_m_per_s": 7.96, "resistivity_times_mean_free_path_1e-16_ohm_m2": 14.8, "lowest_plasma_frequency_eV": 4.75, "highest_plasma_frequency_eV": 6.24, "resistivity_times_mean_free_path_along_best_axis_1e-16_ohm_m2": 11.5, "resistivity_times_mean_free_path_along_worst_axis_1e-16_ohm_m2": 18.0}, "ground_state": {"method": "r²SCAN", "program": "dft", "energy_above_hull_meV_per_atom": 56, "magnetic_order": "none"}, "notes_on_the_results": {"notes": ["The plasma frequency is 6.24 eV along b, 5.19 along a and 4.75 along c, with a root mean square of 5.43. On their own k-mesh, these sums have 0.25 states per eV and atom at the Fermi level.", "The resistivity times λ is 11.5 × 10⁻¹⁶ Ω m² along b, 16.4 along a and 18.0 along c, with a harmonic mean of 14.8."]}, "run_times": {"this_property": ["r²SCAN single point with band energies, 8 runs (12 atoms, 300 k-points): from 11 s (bands at 93 k-points) to 25 s (bands at 560 k-points) on 16 vCPUs, summing to 2.4 min.", "BoltzTraP2, band interpolation and Boltzmann transport, 4 runs (12 atoms, 5 bands): from 9 s (93 irreducible k-points) to 18 s (1,513 irreducible k-points) on 4 vCPUs (AMD EPYC), summing to 53 s.", "Together these used 42 vCPU-minutes."]}}